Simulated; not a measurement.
{"formula": "Rb2CdP2O7", "space_group": "P2_1/c", "property": "pair of antisites", "of": {"defect": "Cd and Rb on each other's sites", "charge": 0}, "method": {"name": "r²SCAN supercell, relaxed in a fixed cell", "program": "dft", "known_error": "It wasn't checked against measurement; in our tests larger cells changed it by up to 0.52 eV, and may change it by more where the two atoms aren't neighbours or leave their sites."}, "notes": ["Two nearby atoms of unlike elements, from among Cd and Rb, were exchanged in a supercell of 96 atoms that repeats every 10.8 Å, and all atoms were relaxed in the fixed cell.", "Only the neutral defect was calculated, though in a crystal with a gap a charged one may cost less.", "An element's sites are numbered in the order in which the structure lists them.", "The remaining notes are on the crystal's structure and ground state.", "The gap in r²SCAN is typically 20 to 30% too narrow, by our tests."], "structure": {"cell": {"a": 5.391, "b": 9.946, "c": 15.614, "beta": 92.59}, "sites": [["Rb", "4e", 0.2152, 0.1553, 0.0749], ["Rb", "4e", 0.2373, 0.0204, 0.389], ["Cd", "4e", 0.2397, 0.1142, 0.8126], ["P", "4e", 0.2607, 0.7249, 0.2733], ["P", "4e", 0.2549, 0.7451, 0.5873], ["O", "4e", 0.016, 0.7037, 0.7876], ["O", "4e", 0.0893, 0.6232, 0.6001], ["O", "4e", 0.162, 0.659, 0.0189], ["O", "4e", 0.2439, 0.6646, 0.1764], ["O", "4e", 0.294, 0.6017, 0.3303], ["O", "4e", 0.4798, 0.6795, 0.782], ["O", "4e", 0.4712, 0.2082, 0.9188]], "relaxed_in": "r²SCAN", "starting_structure": "a calculated one from the Materials Project"}, "values": {"energy_to_exchange_two_nearby_atoms_eV": 1.95}, "ground_state": {"method": "r²SCAN", "program": "dft", "energy_above_hull_meV_per_atom": 0, "magnetic_order": "none"}, "notes_on_the_results": {"notes": ["The cheapest pair is Cd–Rb2 (4.19 Å), whose exchange takes 1.95 eV.", "The mean distance to the atoms that were nearest to each site goes from 2.24 to 2.77 Å with Rb on Cd's site (5 O, which end at 2.65 to 2.87 Å) and from 2.93 to 2.49 Å with Cd on Rb2's site (5 O, which end at 2.16 to 3.51 Å). Those atoms are each site's nearest before the swap, and needn't be so afterwards. The distances that shorten by 0.4 Å or more, to under 3.6 Å, are 1 Cd–O from 2.95 to 2.16 Å, 1 Cd–O from 2.75 to 2.21 Å, 2 Cd–O from 2.99 to 2.29 Å, 1 O–Rb from 3.75 to 3.27 Å, 1 O–Rb from 4.28 to 3.38 Å, 1 Cd–O from 3.81 to 3.35 Å and 4 more, which may include new bonds. In all, 6 O move by 0.6 to 1.1 Å.", "The crystal's gap in r²SCAN is 4.22 eV, and the swap leaves 6.0 electrons in it, about 0.5 eV above the valence band, and 2.0 empty states in it, about 3.9 eV above the valence band. Further filled levels lie up to about 0.2 eV above the valence band.", "A learned potential (PET-OMat) gave DFT its first guesses, and found no other low minimum by pushing the atoms around this pair, leaving aside any in which it goes back. Also relaxed: Cd–Rb1 (4.29 Å) from a pushed guess, 0.02 eV higher; Cd–Rb2 (3.83 Å), 0.02 eV higher; Cd–Rb1 (4.29 Å) from its first guess, 0.06 eV higher; Cd–Rb1 (4.12 Å) from its first guess, 0.10 eV higher; Cd–Rb1 (4.08 Å) from its first guess, 0.12 eV higher; Cd–Rb1 (4.12 Å) from a pushed guess, 0.25 eV higher; Cd–Rb1 (4.36 Å), 0.35 eV higher; Cd–Rb1 (4.08 Å) from a pushed guess, 0.40 eV higher."]}, "run_times": {"this_property": ["The learned potential PET-OMat, relaxations of a supercell with an antisite pair (96 atoms, 6 defect positions): 4.9 min on 16 vCPUs (AMD EPYC).", "r²SCAN relaxation in a fixed cell, 10 runs (96 atoms, 3 k-points): from 40 s (8 steps) to 2.0 min (17 steps) on 16 vCPUs, summing to 12 min.", "r²SCAN single point, 25 runs: from 28 s (96 atoms, 3 k-points, spin-polarised) to 2.0 min (96 atoms, 12 k-points) on 16 vCPUs (Intel Xeon), summing to 26 min.", "r²SCAN single point (48 atoms, 6 k-points): 25 s on 4 vCPUs (Intel Xeon).", "Together these used 11 vCPU-hours.", "Its runs, timed or not, include those on the perfect crystal."]}}